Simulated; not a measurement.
{"formula": "SiP", "space_group": "Cmc2_1", "property": "an insulator's gap by self-consistent GW, the same whatever the starting functional", "method": {"name": "QSGW, starting from the crystal as relaxed in r²SCAN+rVV10", "program": "VASP 6.6.1; our DFT code", "as_run": ["QSGW, by VASP on top of our DFT code's G₀W₀, on the structure that r²SCAN+rVV10 relaxed in our DFT code, without spin–orbit coupling or phonons. Starting from HSE06, the levels and orbitals are iterated in both G and the screening."], "by_quantity": ["band gap, least direct gap: QSGW"], "in_general": "Quasiparticle self-consistent GW iterates the levels and orbitals until they reproduce themselves, so it doesn't depend on the starting functional. Its screening lacks the attraction between electrons and holes and is too weak, so its gaps were 0.55 eV wider than measured ones on average over 154 crystals (Großmann and colleagues, 2025). Spin–orbit coupling and phonons, which both narrow gaps, are left out. Our DFT code calculates the first step and VASP the further cycles. Our own scripts extrapolate the first step in plane waves and k-points, add the cycles' change, corrected for their coarse mesh, and interpolate onto denser bands."}, "notes": ["QSGW, by VASP on top of our DFT code's G₀W₀, on the structure that r²SCAN+rVV10 relaxed in our DFT code, without spin–orbit coupling or phonons. Starting from HSE06, the levels and orbitals are iterated in both G and the screening."], "structure": {"cell": {"a": 3.518, "b": 20.508, "c": 13.827}, "sites": [["Si", "4a", 0, 0.0599, 0], ["Si", "4a", 0, 0.1707, 0.0416], ["Si", "4a", 0, 0.2021, 0.6129], ["Si", "4a", 0, 0.205, 0.4438], ["Si", "4a", 0, 0.4326, 0.9288], ["Si", "4a", 0, 0.4356, 0.0981], ["P", "4a", 0, 0.0004, 0.6401], ["P", "4a", 0, 0.1138, 0.3521], ["P", "4a", 0, 0.2311, 0.9018], ["P", "4a", 0, 0.3106, 0.6423], ["P", "4a", 0, 0.3444, 0.1897], ["P", "4a", 0, 0.4589, 0.3993]], "relaxed_in": "r²SCAN+rVV10", "starting_structure": "a measured one from the Crystallography Open Database"}, "values": {"band_gap_by_QSGW_in_eV": 2.31, "least_direct_gap_by_QSGW_in_eV": 2.46}, "notes_on_the_results": {"notes": ["Band gap by QSGW: 2.31 eV, indirect, from Γ to a point near k = (0.36, 0.93, 0). The least direct gap is 2.46 eV, at Γ. Here k is in the reciprocal axes of the conventional cell.", "Between the two edge states HSE06 gives a gap of 1.88 eV, one step of GW from it gives 2.24 and QSGW gives 2.31."], "on_the_method": {"caveats": ["The numerical error is about ±0.09 eV, its largest part from the first step's extrapolations."], "uncertainty_of_the_calculation": {"band gap": "0.09 eV"}}}, "run_times": {"this_calculation": ["Our DFT code, G₀W₀@HSE06 quasiparticle energies with their ground state, 2 runs (24 atoms, 1,186 bands, 100 eV screening cutoff): 22 min (10 k-points) and 2.4 h (20 k-points) on 16 vCPUs (AMD EPYC).", "Our DFT code, G₀W₀@r²SCAN quasiparticle energies with their ground state, 2 runs (24 atoms, 3 k-points): 3.2 min (1,186 bands, 100 eV screening cutoff) and 12 min (1,272 bands, 105 eV screening cutoff) on 4 vCPUs (AMD EPYC).", "Our DFT code, G₀W₀@r²SCAN quasiparticle energies with their ground state (24 atoms, 3 k-points, 2,454 bands, 165 eV screening cutoff): 10 min on 16 vCPUs (AMD EPYC).", "Our DFT code, G₀W₀@r²SCAN quasiparticle energies with their ground state (24 atoms, 3 k-points, 4,802 bands, 260 eV screening cutoff): 16 min on 60 vCPUs (AMD EPYC).", "Our DFT code, r²SCAN+rVV10 single point with band energies (24 atoms, 20 k-points, bands at 7 k-points): 22 s on 4 vCPUs (AMD EPYC)."]}}